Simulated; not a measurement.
{"material": "amorphous Ti₀.₈Zr₀.₂O₂ on GaAs", "family": "amorphous insulators on silicon, germanium and other cubic channels", "design": {"channel": "GaAs", "host": "Ti", "guest": "Zr", "share": 0.2, "nitrogen": 0}, "what": "one periodic stack of amorphous Ti₀.₈Zr₀.₂O₂ and GaAs(001), with two interfaces", "formula": "Ga48Ti36Zr9As40O102", "method": "A stack is periodic, with two abrupt interfaces on GaAs(001), and has no native oxide, interlayer, hydrogen or fixed charge. Both of the channel's faces end in Ga. The insulator has just enough extra anions to take the electrons of the faces' cut bonds. The insulator was melted and quenched between the faces by the learned potential PET-MAD, with every mass set to 25 u, under restraints that keep the channel whole, its back bonds free of anions, the anions apart and the film unpolarised. Then r²SCAN relaxed it for up to about eight steps at one k-point, with the channel's inner planes held, and lined up the two sides by the potentials at their atoms. The insulator's edges are medians over 6 cells of the glass alone, which PET-MAD quenched and r²SCAN relaxed. They are from PBE0 with 1/ε∞ of exact exchange, in one snapshot of PET-MAD's zero-point and 300 K vibrations. The channel's edges are HSE06's at r²SCAN's lattice, with the valence edge raised as spin–orbit coupling raises r²SCAN's. The code is our DFT code, but for the channel's lattice and spin–orbit shift and the glass's ε∞, which are VASP's.", "check_against_measurements": {"summary": "This method failed its check, against internal photoemission from one group on 12 channels and photoemission from seven groups on silicon. Between channels, a change in the insulator's conduction edge over the channel's valence edge was 0.68 eV off (root mean square), where 0.5 was allowed and predicting no change gives 0.70. A change of insulator was 0.69 eV off for electrons, against 0.64, and 0.87 for holes, against 0.92. Without silica, both were about twice as far off as predicting no change. Against internal photoemission, the conduction edges of insulators other than silica lay 0.5 eV too low on silicon, on average, and 0.5 eV too high on germanium. Barriers for holes were 0.7 eV too high on average, and Al₂O₃'s and HfO₂'s on silicon 0.9 to 2.3 eV too high. Nine of the alloy channels weren't compared, SiGe among them. The channel's gap, which the barrier for electrons subtracts, is unchecked, as are the density, the permittivity and the bonds.", "properties": {}}, "caveats": ["The potential feels no long-range field, and it sets where the ions near the interface end up, and so the interface's dipole. Melting eight pairs again in r²SCAN moved their mean barriers by up to 0.7 eV, and the standard errors leave that out.", "A stack has a gap if r²SCAN gives it over 0.3 eV at its one k-point. The others are averaged in, and the mean is unsound if they are the majority.", "By our own rule, a cell is partly crystallised if its cations' strongest Bragg peak is over half a perfect crystal's. Glassy ones have 0.15 to 0.4 of it, and some lie between.", "The hybrid's gaps of these glasses can miss those of real films by about 2 eV either way. Silica's is 9.9 eV against a measured 8.9 (Afanas'ev and Stesmans, 2000)."], "this_stack": {"electron_barrier_ev": 0.921, "hole_barrier_ev": 2.628, "r2scan_gap_at_one_k_point_ev": 1.63}, "mean_of_all_stacks": {"electron_barrier_ev": 0.721, "hole_barrier_ev": 2.827, "percent_with_a_gap": 100.0}, "partly_crystallised": false, "strongest_bragg_peak_of_the_cations": 0.293, "mean_atom_of_the_channel_faces": {"bonds_to_insulator_anions": 2.0, "bonds_to_insulator_cations": 0.125, "bonds_along_the_face": 0.0, "share_with_under_four_bonds": 0.0}, "largest_force_left_ev_angstrom": 0.123, "quench_ps": 14.1, "structure_from_learned_potential": {"lattice_angstrom": [[11.336, 0.0, 0.0], [0.0, 11.336, 0.0], [0.0, 0.0, 31.701]], "sites_fractional": [["Ga", 0.0097, 0.0241, 0.4488], ["Ga", 0.219, 0.2408, 0.4514], ["Ga", 0.9793, 0.4757, 0.4556], ["Ga", 0.2732, 0.7704, 0.4478], ["Ga", 0.4767, 0.9693, 0.456], ["Ga", 0.7671, 0.2595, 0.4325], ["Ga", 0.533, 0.5414, 0.4492], ["Ga", 0.7421, 0.753, 0.4464], ["As", 0.1194, 0.3798, 0.4048], ["As", 0.372, 0.1215, 0.4094], ["As", 0.1227, 0.877, 0.4065], ["As", 0.3848, 0.6335, 0.4029], ["As", 0.6181, 0.3835, 0.4026], ["As", 0.8839, 0.1204, 0.3958], ["As", 0.616, 0.876, 0.4027], ["As", 0.8805, 0.6259, 0.4078], ["Ga", 0.0064, 0.2562, 0.3557], ["Ga", 0.2518, 0.0015, 0.3608], ["Ga", 0.0028, 0.7491, 0.3603], ["Ga", 0.2521, 0.502, 0.3599], ["Ga", 0.4939, 0.2444, 0.3605], ["Ga", 0.7452, 0.9961, 0.3569], ["Ga", 0.5017, 0.7527, 0.3557], ["Ga", 0.7532, 0.5048, 0.3593], ["As", 0.125, 0.125, 0.3129], ["As", 0.375, 0.375, 0.3129], ["As", 0.125, 0.625, 0.3129], ["As", 0.375, 0.875, 0.3129], ["As", 0.625, 0.125, 0.3129], ["As", 0.875, 0.375, 0.3129], ["As", 0.625, 0.625, 0.3129], ["As", 0.875, 0.875, 0.3129], ["Ga", 0.0, 0.0, 0.2682], ["Ga", 0.25, 0.25, 0.2682], ["Ga", 0.0, 0.5, 0.2682], ["Ga", 0.25, 0.75, 0.2682], ["Ga", 0.5, 0.0, 0.2682], ["Ga", 0.75, 0.25, 0.2682], ["Ga", 0.5, 0.5, 0.2682], ["Ga", 0.75, 0.75, 0.2682], ["As", 0.125, 0.375, 0.2235], ["As", 0.375, 0.125, 0.2235], ["As", 0.125, 0.875, 0.2235], ["As", 0.375, 0.625, 0.2235], ["As", 0.625, 0.375, 0.2235], ["As", 0.875, 0.125, 0.2235], ["As", 0.625, 0.875, 0.2235], ["As", 0.875, 0.625, 0.2235], ["Ga", 0.0, 0.25, 0.1788], ["Ga", 0.25, 0.0, 0.1788], ["Ga", 0.0, 0.75, 0.1788], ["Ga", 0.25, 0.5, 0.1788], ["Ga", 0.5, 0.25, 0.1788], ["Ga", 0.75, 0.0, 0.1788], ["Ga", 0.5, 0.75, 0.1788], ["Ga", 0.75, 0.5, 0.1788], ["As", 0.125, 0.125, 0.1341], ["As", 0.375, 0.375, 0.1341], ["As", 0.125, 0.625, 0.1341], ["As", 0.375, 0.875, 0.1341], ["As", 0.625, 0.125, 0.1341], ["As", 0.875, 0.375, 0.1341], ["As", 0.625, 0.625, 0.1341], ["As", 0.875, 0.875, 0.1341], ["Ga", 0.0002, 0.0031, 0.0885], ["Ga", 0.2554, 0.2461, 0.0884], ["Ga", 0.003, 0.5031, 0.0877], ["Ga", 0.2517, 0.7492, 0.0883], ["Ga", 0.4998, 0.005, 0.0873], ["Ga", 0.7445, 0.2537, 0.0913], ["Ga", 0.4981, 0.5092, 0.0873], ["Ga", 0.7545, 0.7458, 0.0894], ["As", 0.1303, 0.3732, 0.0462], ["As", 0.3872, 0.1403, 0.0388], ["As", 0.1379, 0.8855, 0.0435], ["As", 0.3733, 0.6323, 0.0394], ["As", 0.6336, 0.3854, 0.0448], ["As", 0.8647, 0.1306, 0.0475], ["As", 0.632, 0.8733, 0.048], ["As", 0.8873, 0.6376, 0.0387], ["Ga", 0.992, 0.2566, 0.0059], ["Ga", 0.2805, 0.995, 0.9959], ["Ga", 0.9973, 0.7915, 0.9951], ["Ga", 0.2619, 0.4781, 0.9982], ["Ga", 0.4963, 0.3008, 0.9938], ["Ga", 0.7607, 0.9887, 0.0022], ["Ga", 0.4918, 0.7819, 0.9996], ["Ga", 0.7854, 0.4796, 0.0008], ["O", 0.8483, 0.1107, 0.7326], ["O", 0.2076, 0.824, 0.6811], ["O", 0.1863, 0.6056, 0.7402], ["O", 0.1799, 0.5227, 0.9512], ["O", 0.656, 0.6335, 0.4739], ["O", 0.3847, 0.649, 0.9264], ["O", 0.3025, 0.9131, 0.6078], ["O", 0.7898, 0.3491, 0.8875], ["O", 0.7017, 0.2069, 0.563], ["O", 0.2508, 0.3058, 0.6549], ["O", 0.9783, 0.6895, 0.6845], ["Ti", 0.0259, 0.5241, 0.6423], ["Ti", 0.8209, 0.7449, 0.6803], ["O", 0.4071, 0.4407, 0.6917], ["O", 0.5304, 0.3072, 0.6345], ["Zr", 0.7363, 0.014, 0.5127], ["O", 0.0522, 0.4194, 0.6916], ["Ti", 0.1153, 0.7294, 0.7147], ["O", 0.8405, 0.6355, 0.7635], ["O", 0.0224, 0.7592, 0.529], ["O", 0.8906, 0.9686, 0.8068], ["O", 0.9942, 0.3026, 0.9022], ["O", 0.3346, 0.3225, 0.4802], ["Zr", 0.5185, 0.725, 0.8928], ["O", 0.8208, 0.8565, 0.7264], ["Ti", 0.9097, 0.4291, 0.9199], ["O", 0.0372, 0.818, 0.7551], ["Ti", 0.4139, 0.264, 0.668], ["Zr", 0.8449, 0.1684, 0.6062], ["O", 0.3313, 0.4804, 0.8649], ["O", 0.7332, 0.1189, 0.8697], ["O", 0.6452, 0.4324, 0.6993], ["Ti", 0.4139, 0.7802, 0.7835], ["Ti", 0.0869, 0.39, 0.5467], ["O", 0.5838, 0.5558, 0.8841], ["O", 0.0546, 0.3956, 0.6081], ["O", 0.4826, 0.2445, 0.7243], ["O", 0.4089, 0.1151, 0.6468], ["O", 0.6267, 0.4783, 0.7778], ["O", 0.8305, 0.8023, 0.6239], ["Zr", 0.4758, 0.4897, 0.8311], ["Ti", 0.7036, 0.9208, 0.6172], ["O", 0.5747, 0.7775, 0.95], ["O", 0.5515, 0.9797, 0.5092], ["O", 0.6085, 0.041, 0.7305], ["O", 0.7554, 0.5032, 0.9438], ["O", 0.2368, 0.3136, 0.7422], ["O", 0.2536, 0.8088, 0.7888], ["O", 0.4189, 0.9212, 0.9773], ["O", 0.9363, 0.0581, 0.5012], ["O", 0.2985, 0.0717, 0.7194], ["Ti", 0.5094, 0.771, 0.6825], ["O", 0.1814, 0.5861, 0.6573], ["O", 0.7246, 0.1793, 0.4827], ["O", 0.7897, 0.9972, 0.5727], ["Ti", 0.2176, 0.1602, 0.7574], ["Ti", 0.9539, 0.2945, 0.7093], ["O", 0.6959, 0.4196, 0.5338], ["O", 0.4781, 0.5179, 0.5035], ["Zr", 0.4317, 0.8598, 0.5507], ["Ti", 0.3179, 0.9987, 0.6656], ["O", 0.9987, 0.7644, 0.8295], ["O", 0.2276, 0.4801, 0.5456], ["Ti", 0.6063, 0.3349, 0.5843], ["O", 0.5908, 0.3155, 0.9459], ["Ti", 0.1346, 0.9793, 0.5962], ["Ti", 0.1192, 0.8775, 0.8047], ["O", 0.4157, 0.7052, 0.6422], ["O", 0.4628, 0.9292, 0.784], ["Zr", 0.2326, 0.4588, 0.7093], ["Ti", 0.5085, 0.4032, 0.7353], ["Ti", 0.7922, 0.3008, 0.5188], ["O", 0.069, 0.8397, 0.6069], ["O", 0.1662, 0.241, 0.5715], ["O", 0.5617, 0.3396, 0.8597], ["O", 0.0987, 0.2906, 0.5014], ["O", 0.4365, 0.9057, 0.6866], ["Ti", 0.4686, 0.0838, 0.7658], ["Ti", 0.8862, 0.2044, 0.875], ["Zr", 0.7854, 0.9263, 0.8618], ["Ti", 0.745, 0.5147, 0.7418], ["O", 0.0045, 0.0903, 0.5875], ["O", 0.3369, 0.1473, 0.7941], ["Ti", 0.8715, 0.7828, 0.7822], ["O", 0.044, 0.2159, 0.746], ["O", 0.8469, 0.3902, 0.7349], ["Ti", 0.7403, 0.004, 0.7086], ["Ti", 0.1453, 0.6471, 0.5298], ["O", 0.6578, 0.0213, 0.9593], ["Ti", 0.0205, 0.003, 0.9424], ["O", 0.465, 0.6821, 0.8277], ["O", 0.9037, 0.9275, 0.9797], ["O", 0.4721, 0.7139, 0.7353], ["O", 0.1417, 0.1037, 0.4688], ["Ti", 0.5812, 0.1761, 0.8614], ["O", 0.7127, 0.6304, 0.6913], ["Ti", 0.7172, 0.474, 0.6473], ["Zr", 0.6516, 0.6019, 0.5403], ["O", 0.8592, 0.3626, 0.4678], ["Ti", 0.2318, 0.8589, 0.9032], ["O", 0.0483, 0.6191, 0.5905], ["O", 0.3883, 0.8635, 0.894], ["O", 0.1966, 0.657, 0.4782], ["O", 0.1794, 0.7031, 0.8846], ["Ti", 0.1266, 0.2377, 0.6269], ["O", 0.0216, 0.5107, 0.5114], ["O", 0.1545, 0.9258, 0.8611], ["O", 0.0349, 0.135, 0.9704], ["O", 0.2695, 0.7288, 0.5591], ["O", 0.7789, 0.8727, 0.483], ["O", 0.9353, 0.0504, 0.896], ["O", 0.8648, 0.5374, 0.6404], ["O", 0.9111, 0.38, 0.9788], ["O", 0.6239, 0.5096, 0.6013], ["Ti", 0.998, 0.7231, 0.8874], ["Ti", 0.0711, 0.1352, 0.5275], ["Zr", 0.2459, 0.7325, 0.6248], ["O", 0.4931, 0.0966, 0.9001], ["O", 0.1729, 0.0145, 0.5421], ["O", 0.404, 0.4515, 0.7758], ["O", 0.5636, 0.1379, 0.8075], ["O", 0.3715, 0.3818, 0.9768], ["O", 0.8642, 0.8072, 0.897], ["O", 0.9252, 0.2066, 0.8213], ["O", 0.5628, 0.9172, 0.5933], ["O", 0.0612, 0.8098, 0.9395], ["Ti", 0.9493, 0.098, 0.7791], ["O", 0.7578, 0.3292, 0.6266], ["Ti", 0.5361, 0.964, 0.9298], ["O", 0.7528, 0.0568, 0.65], ["O", 0.1085, 0.035, 0.7832], ["Ti", 0.9438, 0.737, 0.5772], ["O", 0.3716, 0.861, 0.4831], ["O", 0.9647, 0.5695, 0.8987], ["Ti", 0.3703, 0.4122, 0.5228], ["O", 0.8005, 0.6756, 0.5548], ["O", 0.6621, 0.8517, 0.6716], ["O", 0.9633, 0.2226, 0.6552], ["O", 0.1713, 0.0779, 0.6434], ["Ti", 0.6472, 0.4166, 0.9088], ["O", 0.4677, 0.3274, 0.5565], ["O", 0.6174, 0.8903, 0.8829], ["O", 0.5259, 0.7234, 0.549], ["O", 0.9204, 0.2774, 0.5523], ["O", 0.7509, 0.8012, 0.8178], ["Ti", 0.2624, 0.572, 0.9058], ["O", 0.1975, 0.9849, 0.9444]]}, "structure_after_r2scan": {"lattice_angstrom": [[11.336, 0.0, 0.0], [0.0, 11.336, 0.0], [0.0, 0.0, 31.701]], "sites_fractional": [["Ga", 0.0042, 0.0196, 0.4467], ["Ga", 0.2216, 0.227, 0.4471], ["Ga", 0.9729, 0.466, 0.456], ["Ga", 0.2681, 0.7646, 0.4473], ["Ga", 0.473, 0.959, 0.4568], ["Ga", 0.7613, 0.2537, 0.4328], ["Ga", 0.5286, 0.5341, 0.4484], ["Ga", 0.7382, 0.7435, 0.447], ["As", 0.1175, 0.375, 0.4054], ["As", 0.374, 0.1125, 0.4081], ["As", 0.12, 0.8728, 0.4059], ["As", 0.3819, 0.6297, 0.4026], ["As", 0.6156, 0.3793, 0.4021], ["As", 0.8799, 0.1188, 0.3951], ["As", 0.6141, 0.8704, 0.4033], ["As", 0.8785, 0.6198, 0.4082], ["Ga", 0.0045, 0.2546, 0.3557], ["Ga", 0.2486, 0.9975, 0.3599], ["Ga", 0.9993, 0.7454, 0.36], ["Ga", 0.249, 0.4992, 0.36], ["Ga", 0.4925, 0.2424, 0.3598], ["Ga", 0.7419, 0.9926, 0.357], ["Ga", 0.4992, 0.7499, 0.3557], ["Ga", 0.7511, 0.5021, 0.3592], ["As", 0.125, 0.125, 0.3129], ["As", 0.375, 0.375, 0.3129], ["As", 0.125, 0.625, 0.3129], ["As", 0.375, 0.875, 0.3129], ["As", 0.625, 0.125, 0.3129], ["As", 0.875, 0.375, 0.3129], ["As", 0.625, 0.625, 0.3129], ["As", 0.875, 0.875, 0.3129], ["Ga", 0.0, 0.0, 0.2682], ["Ga", 0.25, 0.25, 0.2682], ["Ga", 0.0, 0.5, 0.2682], ["Ga", 0.25, 0.75, 0.2682], ["Ga", 0.5, 0.0, 0.2682], ["Ga", 0.75, 0.25, 0.2682], ["Ga", 0.5, 0.5, 0.2682], ["Ga", 0.75, 0.75, 0.2682], ["As", 0.125, 0.375, 0.2235], ["As", 0.375, 0.125, 0.2235], ["As", 0.125, 0.875, 0.2235], ["As", 0.375, 0.625, 0.2235], ["As", 0.625, 0.375, 0.2235], ["As", 0.875, 0.125, 0.2235], ["As", 0.625, 0.875, 0.2235], ["As", 0.875, 0.625, 0.2235], ["Ga", 0.0, 0.25, 0.1788], ["Ga", 0.25, 0.0, 0.1788], ["Ga", 0.0, 0.75, 0.1788], ["Ga", 0.25, 0.5, 0.1788], ["Ga", 0.5, 0.25, 0.1788], ["Ga", 0.75, 0.0, 0.1788], ["Ga", 0.5, 0.75, 0.1788], ["Ga", 0.75, 0.5, 0.1788], ["As", 0.125, 0.125, 0.1341], ["As", 0.375, 0.375, 0.1341], ["As", 0.125, 0.625, 0.1341], ["As", 0.375, 0.875, 0.1341], ["As", 0.625, 0.125, 0.1341], ["As", 0.875, 0.375, 0.1341], ["As", 0.625, 0.625, 0.1341], ["As", 0.875, 0.875, 0.1341], ["Ga", 0.9991, 0.0028, 0.0887], ["Ga", 0.2544, 0.2461, 0.0884], ["Ga", 0.0019, 0.5024, 0.0877], ["Ga", 0.2507, 0.7486, 0.0886], ["Ga", 0.4995, 0.004, 0.0874], ["Ga", 0.7438, 0.2537, 0.0911], ["Ga", 0.4966, 0.5075, 0.0875], ["Ga", 0.7545, 0.7449, 0.0896], ["As", 0.1257, 0.3694, 0.0458], ["As", 0.3832, 0.1357, 0.0383], ["As", 0.1333, 0.8817, 0.0438], ["As", 0.3669, 0.6262, 0.0396], ["As", 0.6271, 0.3801, 0.0444], ["As", 0.8611, 0.1268, 0.0472], ["As", 0.628, 0.8684, 0.0478], ["As", 0.8833, 0.6335, 0.0384], ["Ga", 0.9858, 0.2539, 0.0054], ["Ga", 0.2731, 0.9888, 0.996], ["Ga", 0.9939, 0.7857, 0.9954], ["Ga", 0.2574, 0.4712, 0.9974], ["Ga", 0.4897, 0.2911, 0.9933], ["Ga", 0.7581, 0.9825, 0.0026], ["Ga", 0.4849, 0.7736, 0.0011], ["Ga", 0.7761, 0.4767, 0.0013], ["O", 0.8311, 0.0829, 0.7342], ["O", 0.1845, 0.8111, 0.6807], ["O", 0.174, 0.5962, 0.7439], ["O", 0.169, 0.5053, 0.9504], ["O", 0.6508, 0.6239, 0.4743], ["O", 0.3706, 0.6334, 0.9258], ["O", 0.2812, 0.8986, 0.6084], ["O", 0.773, 0.3418, 0.887], ["O", 0.693, 0.1935, 0.5629], ["O", 0.2409, 0.2891, 0.6552], ["O", 0.9657, 0.6712, 0.685], ["Ti", 0.0203, 0.5108, 0.6436], ["Ti", 0.8105, 0.729, 0.6813], ["O", 0.3948, 0.422, 0.6911], ["O", 0.5172, 0.2805, 0.6341], ["Zr", 0.7285, 0.004, 0.5123], ["O", 0.0459, 0.4072, 0.6933], ["Ti", 0.1005, 0.7152, 0.7164], ["O", 0.8231, 0.6155, 0.7668], ["O", 0.011, 0.7421, 0.5297], ["O", 0.8768, 0.9529, 0.8095], ["O", 0.9778, 0.2949, 0.902], ["O", 0.324, 0.3077, 0.4815], ["Zr", 0.5011, 0.714, 0.8918], ["O", 0.8028, 0.8356, 0.7272], ["Ti", 0.8925, 0.4199, 0.9201], ["O", 0.0201, 0.8047, 0.7559], ["Ti", 0.4013, 0.2445, 0.6691], ["Zr", 0.8325, 0.1517, 0.6061], ["O", 0.315, 0.4637, 0.863], ["O", 0.7193, 0.1084, 0.8743], ["O", 0.6292, 0.4172, 0.6996], ["Ti", 0.4001, 0.7652, 0.7829], ["Ti", 0.0766, 0.3782, 0.5464], ["O", 0.5666, 0.5442, 0.8826], ["O", 0.0526, 0.3865, 0.6084], ["O", 0.4685, 0.2279, 0.726], ["O", 0.3923, 0.0929, 0.652], ["O", 0.6102, 0.4563, 0.7785], ["O", 0.8143, 0.7856, 0.6252], ["Zr", 0.4592, 0.4761, 0.83], ["Ti", 0.6868, 0.9031, 0.6175], ["O", 0.5585, 0.7672, 0.9494], ["O", 0.5479, 0.9708, 0.5091], ["O", 0.594, 0.0241, 0.7303], ["O", 0.7367, 0.4943, 0.9444], ["O", 0.2184, 0.298, 0.7444], ["O", 0.2405, 0.8062, 0.7886], ["O", 0.4112, 0.9127, 0.9785], ["O", 0.9283, 0.0525, 0.499], ["O", 0.228, 0.0566, 0.7128], ["Ti", 0.4819, 0.7685, 0.6834], ["O", 0.1737, 0.5731, 0.6614], ["O", 0.7174, 0.1712, 0.4823], ["O", 0.772, 0.9804, 0.5732], ["Ti", 0.1943, 0.1427, 0.7572], ["Ti", 0.9468, 0.2845, 0.7078], ["O", 0.6841, 0.4074, 0.5345], ["O", 0.4697, 0.5055, 0.5018], ["Zr", 0.4171, 0.8421, 0.5519], ["Ti", 0.2891, 0.9801, 0.6659], ["O", 0.9843, 0.7449, 0.8292], ["O", 0.2188, 0.4701, 0.5439], ["Ti", 0.5959, 0.3197, 0.5857], ["O", 0.5814, 0.2957, 0.9439], ["Ti", 0.1178, 0.9677, 0.5924], ["Ti", 0.1024, 0.8645, 0.8056], ["O", 0.3925, 0.7034, 0.6424], ["O", 0.4663, 0.9053, 0.788], ["Zr", 0.228, 0.4488, 0.7148], ["Ti", 0.4952, 0.3867, 0.7351], ["Ti", 0.783, 0.2912, 0.5193], ["O", 0.0494, 0.829, 0.6066], ["O", 0.1545, 0.2294, 0.5697], ["O", 0.5427, 0.3282, 0.8601], ["O", 0.0806, 0.2824, 0.5008], ["O", 0.405, 0.8975, 0.6954], ["Ti", 0.4729, 0.062, 0.7711], ["Ti", 0.8705, 0.1951, 0.8758], ["Zr", 0.772, 0.9161, 0.8642], ["Ti", 0.7314, 0.4949, 0.743], ["O", 0.9874, 0.0753, 0.5836], ["O", 0.3271, 0.1107, 0.7875], ["Ti", 0.8564, 0.763, 0.7851], ["O", 0.0224, 0.1993, 0.7463], ["O", 0.8328, 0.3727, 0.7325], ["Ti", 0.7261, 0.9833, 0.7085], ["Ti", 0.1389, 0.6327, 0.5284], ["O", 0.6551, 0.0066, 0.9584], ["Ti", 0.014, 0.9999, 0.9426], ["O", 0.4468, 0.6674, 0.8269], ["O", 0.9018, 0.9225, 0.9798], ["O", 0.458, 0.696, 0.7347], ["O", 0.1362, 0.0989, 0.4671], ["Ti", 0.5675, 0.1669, 0.8679], ["O", 0.7171, 0.6036, 0.6919], ["Ti", 0.7111, 0.4582, 0.6483], ["Zr", 0.6416, 0.5879, 0.5402], ["O", 0.8508, 0.357, 0.4685], ["Ti", 0.2153, 0.8428, 0.9044], ["O", 0.0517, 0.6117, 0.5936], ["O", 0.3703, 0.848, 0.8935], ["O", 0.189, 0.6512, 0.4772], ["O", 0.1658, 0.6863, 0.8839], ["Ti", 0.118, 0.2284, 0.626], ["O", 0.0142, 0.503, 0.5118], ["O", 0.1294, 0.9063, 0.8633], ["O", 0.0289, 0.134, 0.9687], ["O", 0.2591, 0.7179, 0.559], ["O", 0.7746, 0.8618, 0.4839], ["O", 0.9244, 0.0448, 0.8965], ["O", 0.8603, 0.5161, 0.6369], ["O", 0.8994, 0.3756, 0.9788], ["O", 0.6154, 0.4925, 0.6034], ["Ti", 0.988, 0.7115, 0.8881], ["Ti", 0.0615, 0.1266, 0.5251], ["Zr", 0.2189, 0.7192, 0.6243], ["O", 0.4773, 0.0826, 0.9035], ["O", 0.162, 0.002, 0.5392], ["O", 0.3841, 0.4477, 0.7726], ["O", 0.5563, 0.1221, 0.8133], ["O", 0.3734, 0.3835, 0.9757], ["O", 0.8572, 0.8014, 0.8984], ["O", 0.9015, 0.1964, 0.8211], ["O", 0.5441, 0.9027, 0.5944], ["O", 0.056, 0.7931, 0.94], ["Ti", 0.9299, 0.0833, 0.7811], ["O", 0.7445, 0.3096, 0.6287], ["Ti", 0.5292, 0.9491, 0.9322], ["O", 0.7413, 0.0369, 0.6505], ["O", 0.0889, 0.0241, 0.7872], ["Ti", 0.935, 0.7209, 0.5779], ["O", 0.3661, 0.8523, 0.4834], ["O", 0.9479, 0.56, 0.8992], ["Ti", 0.3622, 0.4016, 0.5224], ["O", 0.7907, 0.6587, 0.556], ["O", 0.6401, 0.8328, 0.6718], ["O", 0.9553, 0.2102, 0.654], ["O", 0.1562, 0.068, 0.6372], ["Ti", 0.6318, 0.4076, 0.9091], ["O", 0.4583, 0.3198, 0.5574], ["O", 0.6031, 0.8771, 0.8835], ["O", 0.5146, 0.7078, 0.5492], ["O", 0.9083, 0.2715, 0.5543], ["O", 0.7376, 0.7869, 0.8205], ["Ti", 0.2488, 0.5555, 0.9049], ["O", 0.1879, 0.9734, 0.9446]]}, "definitions": "The barrier for holes is the channel's valence edge less the insulator's, and that for electrons is the insulator's conduction edge less the channel's. By our own rule, the glass's valence edge passes over one filled level for every 20 anions, which in oxides usually puts it 0.2 to 0.7 eV under the highest, and with nitrogen can put it further. Its conduction edge passes over up to as many empty levels that are spread over fewer than ten atoms.", "run_times": ["r²SCAN and HSE06 on the channel's crystal in our DFT code (8 atoms): 46 s on 16 vCPUs (Intel Xeon).", "melt, quench and vibrations of the glass with PET-MAD, 6 runs (105 atoms): 916 to 2,461 s each on 4 vCPUs (AMD EPYC, Intel Xeon).", "r²SCAN relaxation of the glass in our DFT code, 6 runs (105 atoms): 199 to 940 s each on 16 vCPUs (AMD EPYC, Intel Xeon).", "levels of the glass in our DFT code, once with HSE06 and twice with dielectric-dependent PBE0, 6 runs (105 atoms): 274 to 733 s each on 16 vCPUs (AMD EPYC, Intel Xeon).", "melt and quench of the insulator on the channel with PET-MAD, 10 runs (235 atoms): 598 to 2,184 s each on 16 vCPUs (AMD EPYC, Intel Xeon).", "r²SCAN relaxation of the stack in our DFT code, 10 runs (235 atoms): 234 to 492 s each on 16 vCPUs (AMD EPYC, Intel Xeon)."]}